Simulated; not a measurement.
{"formula": "Lu2CdSe4", "space_group": "Fd-3m", "property": "orbital make-up of the electronic states", "method": {"name": "r²SCAN+rVV10, with Löwdin's projections of the states", "program": "our DFT code", "known_error": "In our tests on 61 crystals, our DFT code and VASP agreed within 0.05 eV on a centre and 1 point on a share nine times in ten, but another choice of orbitals often changes a share by 10 to 60% of itself, and typically moves a centre by 0.1 eV, or by 0.3 for an early metal's d and 0.7 for a metal's p."}, "notes": ["Our DFT code projects the states on free atoms' orbitals, made orthogonal by Löwdin's method, and our own script averages over energy, so counts and shares are approximate.", "A shell's centre is the mean energy of the middle 80% of its filled states, over all its element's atoms, and its marks are the means around their 10% and 90% points. Its count includes its share of the bonds, so a formally empty shell has one too.", "In our tests against measurement (in arXiv:1505.05245 and arXiv:2007.11150), r²SCAN put the d states of Zn and Cd 1.6 to 3.2 eV too high.", "The shares of the highest filled and the lowest empty state are means over any states that are degenerate with them. Those within 0.3 eV can differ, since a flatter band nearby can outweigh that state.", "The d shell of Lu is wide enough to take in part of the neighbours' states, so its weight in the filled states can be too high.", "r²SCAN puts Lu's filled 4f levels too high, so their centre is too shallow.", "These states are calculated without spin–orbit coupling, which would split Lu 4f and Se 4p."], "caution": "Some of these results are doubtful; see the notes after them.", "values": {"filled_shells": {"Lu 5d": {"electrons_per_atom": 1.8, "centre_eV": null, "lower_mark_eV": null, "upper_mark_eV": -1.3}, "Lu 4f": {"electrons_per_atom": 14.0, "centre_eV": -4.23, "lower_mark_eV": -4.3, "upper_mark_eV": -4.2}, "Cd 4d": {"electrons_per_atom": 10.0, "centre_eV": -8.1, "lower_mark_eV": -8.2, "upper_mark_eV": -8.1}, "Se 4p": {"electrons_per_atom": 4.8, "centre_eV": -2.03, "lower_mark_eV": -3.8, "upper_mark_eV": -0.8}}, "shares_within_0.3_eV_of_the_valence_band_top_percent": {"Se 4p": 92, "Lu 5d": 3, "Lu 4f": 1, "Cd 4d": 1, "the rest": 2}, "shares_within_0.3_eV_of_the_conduction_band_bottom_percent": {"Lu 5d": 49, "Se 4p": 6, "the rest": 45}, "shares_of_the_highest_filled_state_percent": {"Se 4p": 96, "Lu 4f": 2, "Cd 4d": 1, "the rest": 1}, "shares_of_the_lowest_empty_state_percent": {"Lu 5d": 49, "the rest": 51}}, "structure": {"origin_choice": 2, "cell": {"a": 11.498}, "sites": [["Lu", "16c", 0, 0, 0], ["Cd", "8b", 0.375, 0.375, 0.375], ["Se", "32e", 0.2426, 0.2426, 0.2426]], "relaxed_in": "r²SCAN+rVV10", "starting_structure": "a calculated one from the Materials Project"}, "ground_state": {"method": "r²SCAN+rVV10", "program": "our DFT code", "energy_above_hull_meV_per_atom": 0, "magnetic_order": "none"}, "notes_on_the_results": {"notes": ["Part of Lu 5d lies far down, among the s bands, which pull its lower mark down to −12.2 eV, and can pull its centre too, which comes out at −3.55 eV, so neither is given as a value.", "Energies are from the valence-band top, and states are counted down to −12 eV, or −17 for Lu 5d, Cd 4d and Se 4p. A shell may have gaps between its marks, so its centre is a mean and needn't be a level. Weight in a distant band can pull a mark far out, and the centre too.", "The rest of the states lies in shells that aren't named, such as most elements' outer s, or in no orbital, as between the atoms. At the conduction-band bottom it is so large that the named shells are a poor description. Most metals' empty p shells aren't projected on, so their neighbours' counts and shares take in part of that weight.", "The remaining notes are on the crystal's structure and ground state.", "At its size, the gap in r²SCAN+rVV10 is typically 20 to 40% too narrow, by our tests, and can be under half the real one."]}, "run_times": {"this_property": ["Our DFT code, r²SCAN+rVV10 single point with density of states (14 atoms, 4×4×4 k-mesh, 9×9×9 k-mesh for the density of states): 23 s on 16 vCPUs (AMD EPYC)."]}}